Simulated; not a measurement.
{"formula": "ScPdGa", "space_group": "Pnma", "property": "orbital make-up of the electronic states", "method": {"name": "r²SCAN, with Löwdin's projections of the states", "program": "our DFT code", "known_error": "In our tests on 61 crystals, our DFT code and VASP agreed within 0.05 eV on a centre and 1 point on a share nine times in ten, but another choice of orbitals often changes a share by 10 to 60% of itself, and typically moves a centre by 0.1 eV, or by 0.3 for an early metal's d and 0.7 for a metal's p."}, "notes": ["Our DFT code projects the states on free atoms' orbitals, made orthogonal by Löwdin's method, and our own script averages over energy, so counts and shares are approximate.", "A shell's centre is the mean energy of the middle 80% of its filled states, over all its element's atoms, and its marks are the means around their 10% and 90% points. Its count includes its share of the bonds, so a formally empty shell has one too.", "Energies are from the Fermi level, and states are counted down to −12 eV, or −17 for Sc 3d, Ga 4s and Ga 4p. A shell may have gaps between its marks, so its centre is a mean and needn't be a level. Weight in a distant band can pull a mark far out, and the centre too.", "Densities of states are of both spins, and are converged to about 5%, except beside narrow peaks and in dips. Those at the Fermi level are averaged over about 0.1 eV, so beside a steep edge they take in its tail.", "The rest of the states lies in shells that aren't named, such as most elements' outer s, or in no orbital, as between the atoms. Most metals' empty p shells aren't projected on, so their neighbours' counts and shares take in part of that weight.", "The d shell of Sc is wide enough to take in part of the neighbours' states, so its weight in the filled states and at the Fermi level can be too high."], "caution": "The crystal's structure or ground state is in some doubt; see the notes after the results.", "values": {"filled_shells": {"Sc 3d": {"electrons_per_atom": 1.7, "centre_eV": -2.09, "lower_mark_eV": -5.6, "upper_mark_eV": -0.3}, "Pd 4d": {"electrons_per_atom": 9.2, "centre_eV": -3.68, "lower_mark_eV": -4.8, "upper_mark_eV": -2.4}, "Ga 4s": {"electrons_per_atom": 1.2, "centre_eV": -6.7, "lower_mark_eV": -8.3, "upper_mark_eV": -2.0}, "Ga 4p": {"electrons_per_atom": 2.5, "centre_eV": -2.66, "lower_mark_eV": -5.3, "upper_mark_eV": -0.4}}, "states_at_the_fermi_level_per_eV_per_atom": 0.45, "mean_states_per_eV_per_atom_in_ranges_from_the_fermi_level": {"−1.5 to 0 eV": 0.52, "−0.3 to 0 eV": 0.47, "0 to 0.3 eV": 0.47, "0 to 1.5 eV": 0.65}, "shares_at_the_fermi_level_percent": {"Sc 3d": 44, "Ga 4p": 33, "Pd 4d": 13, "Ga 4s": 2, "the rest": 8}, "states_at_the_fermi_level_per_eV_per_atom_of_its_element": {"Sc 3d": 0.6, "Pd 4d": 0.17, "Ga 4s": 0.031, "Ga 4p": 0.46}}, "structure": {"cell": {"a": 6.281, "b": 4.373, "c": 7.534}, "sites": [["Sc", "4c", -0.0087, 0.25, 0.2171], ["Pd", "4c", 0.2299, 0.25, 0.5877], ["Ga", "4c", 0.299, 0.25, 0.9189]], "relaxed_in": "r²SCAN", "starting_structure": "a calculated one from the Materials Project"}, "ground_state": {"method": "r²SCAN", "program": "our DFT code", "energy_above_hull_meV_per_atom": 0, "magnetic_order": "none"}, "notes_on_the_results": {"notes": ["Within 1.5 eV of the Fermi level the density of states, per eV and atom and averaged over about 0.1 eV, is highest (1.06) at +0.85 eV. It stays above half of that from +0.43 to +1.48 eV. Within 1.5 eV of the Fermi level it is lowest (0.36) at the lower end of that range.", "The remaining notes are on the crystal's structure and ground state.", "Learned potentials relaxed some other structures of this formula and put them higher, and DFT didn't calculate them, so one may still be lower."]}, "run_times": {"this_property": ["Our DFT code, r²SCAN single point with density of states (12 atoms, 240 k-points, 1,485-point k-mesh for the density of states): 41 s on 16 vCPUs (Intel Xeon)."]}}